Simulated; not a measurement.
{"formula": "CaHfPd6", "space_group": "P4/mmm", "property": "Bader charges", "method": {"name": "r²SCAN, with Bader's analysis of the density", "program": "our DFT code", "known_error": "In our tests on over 100 crystals, our DFT code's and VASP's mean charges of an element differed by 0.01 e in the median, and by about 0.3 e at most, in perchlorates, where our DFT code's match a calculation with all the electrons."}, "notes": ["A Bader charge is not an oxidation state: in a salt it's usually smaller, and in an alloy it also counts how the atoms share the space.", "Our own script averages the atoms' charges, and gives any maximum of the density on a bond between two like atoms of a non-metal or metalloid to those atoms.", "Electrons between the atoms, as in an electride, count as an atom's unless the density has a maximum there.", "The values leave out spin–orbit coupling."], "structure": {"cell": {"a": 4.037, "c": 8.076}, "sites": [["Ca", "1a", 0, 0, 0], ["Hf", "1b", 0, 0, 0.5], ["Pd", "1c", 0.5, 0.5, 0], ["Pd", "1d", 0.5, 0.5, 0.5], ["Pd", "4i", 0, 0.5, 0.264]], "relaxed_in": "r²SCAN", "starting_structure": "a calculated one, made by putting other elements into a structure from the Materials Project or the Crystallography Open Database and relaxing it with the learned potential PET-OMat"}, "values": {"mean_charges_e": {"Ca": 1.32, "Hf": 1.86, "Pd": -0.53}, "mean_basin_volumes_Å3": {"Ca": 11.5, "Hf": 12.3, "Pd": 18.0}}, "ground_state": {"method": "r²SCAN", "program": "our DFT code", "energy_above_hull_meV_per_atom": 7, "magnetic_order": "none"}, "run_times": {"this_property": ["Our DFT code, r²SCAN single point with Bader charges (8 atoms, 648 k-points): 21 s on 4 vCPUs (AMD EPYC)."]}}